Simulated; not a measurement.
{"conductor": "CuAl2 (θ phase)", "grain_boundary": "asymmetric 90° boundary (-7 -4 5)/(1 -2 1)", "series": ["Asymmetric high-angle grain boundaries in CuAl2 (θ phase)"], "method_of_the_energies": "Plane-wave PAW DFT in our DFT code, at 0 K, without vibrations or spin–orbit coupling. The periodic cell has 330 atoms, and two boundaries about 16 Å apart, which an inversion makes alike. r²SCAN relaxed its atoms (to 0.015 eV/Å, on a coarser mesh, and without the program's test for saddles) and its third vector. The energies are single points on a mesh of 64 k-points in the whole zone, in 2 layers along the normal, with a Gaussian smearing of 0.15 eV extrapolated to none, and with the search for lower electronic states on. Those in PBEsol and RPBE are on r²SCAN's structures, scaled evenly to each method's own bulk volume. The plane waves fade out smoothly around 450 eV in r²SCAN, 450 eV in PBEsol and 450 eV in RPBE. The boundary's energy is the excess over the perfect crystal, strained as each grain is, on the same k-points in the plane, so that much of their error cancels.", "method_of_the_resistance": "Landauer transmission at zero bias between two semi-infinite perfect crystals, from plane-wave PAW DFT in our DFT code, in r²SCAN, PBEsol and LAK (the meta-GGA of Lebeda, Aschebrock and Kümmel), all on one structure. The junction's potential comes from a slab of 475 atoms, with about 15 Å or more of each crystal, k-points that span 38 Å or more, a Gaussian smearing of 0.1 eV and no search for lower electronic states. Each crystal's potential comes from a bulk run of its own. The plane waves fade out smoothly around 450 eV in r²SCAN, 360 eV in PBEsol and 570 eV in LAK. The conductance per area, G, is averaged over the electrons' energies at 300 K, with the atoms at rest, and is summed over 32 inequivalent k-points in r²SCAN, on a fixed mesh of 10×6. With G₁ and G₂ the perfect crystals' ballistic conductances, the specific resistance is 1/G − (1/G₁ + 1/G₂)/2, a formula that takes the arriving electrons' directions to be randomised. 1 fΩ m² is 10⁻¹⁵ Ω m². The junction is one boundary of the periodic cell, cut midway to the next on each side, and not relaxed again. The program's second, refined self-consistent run was left out.", "structure_found_by": "Learned potentials only proposed the structures. 4 independent searches, and one more from their best, made 10,159 trials on the learned NEP89 and PET-MAD-XS, many with annealing, that varied the grains' slide and the boundary's number of atoms, and exchanged unlike atoms, at the crystal's own composition. The learned PET-MAD ranked the best, and another learned potential annealed the lowest again. r²SCAN relaxed 16 candidates, and this is the lowest that ended soundly, as the relaxation's mesh ranked them. No larger repeat was tried, and the search kept the boundary to a layer about 10 Å thick.", "tests": "These tests began from our usual meshes, which have a single layer of k-points along the normal. We tested one randomly drawn high-angle boundary in each of nine conductors, in r²SCAN. Grains about 1.7 times as thick changed the energy by at most 3%. Outside MoSi2, they changed the resistance by 4% in Cu and by under 2% in the rest. In six, 18 Å of each crystal in place of 11, and a finer sum over k-points, each changed the resistance by under 1%. MoSi2's changed by 7% with a longer slab and by 2% with a finer sum. Searches twice as long, from other seeds, changed the energy by at most 1.9% for eight boundaries in elemental metals and eight in compounds, but two of their resistances by 5 and 9%. For one boundary each in CoAl, RhAl, IrAl, NiSi and NiSi2, 22 Å of each crystal in place of 15 changed the resistance by at most 0.4%, though a crystal's potential had strayed by up to 0.5 eV. On 15 ordered grain boundaries in 11 conductors, 25 Å of each crystal in the slab changed the resistance by at most 0.5%. As a second code, SIESTA with TBtrans repeated 21 of our smaller general boundaries and faults in PBEsol, on the same structures and by the same formula. Of those, 9 had guests, and all were drawn at random. Our DFT code's whole resistance differed from SIESTA's by a median 0.9%, and by at most 19%.", "lab_check": "We found no usable measurement of the resistance of a boundary or fault in such a compound. On elemental metals' clean boundaries this method missed its lab check, as in earlier studies, since real polycrystals resisted up to several times as much. These energies haven't been compared with measurements.", "geometry": {"chosen": "At random, from the boundaries with unlike planes on the two sides that fit a small periodic cell, are turned by over 15° and lie over 10° from a symmetric one. It stands for a general boundary, but isn't a draw from a real film's.", "lower grain": {"plane": "(-7 -4 5)", "along_x": "[1 -3 -1]"}, "upper grain": {"plane": "(1 -2 1)", "along_x": "[-1 -1 -1]"}, "disorientation_deg": 90, "that_smallest_equivalent_rotation's_axis_from_the_boundary's_normal_deg": 58, "largest_strain_of_either_grain_in_the_plane_percent": 0.65, "r²SCAN_lattice_constants_A": [6.001, 6.001, 4.8]}, "energy_J_m2": {"r²SCAN": 0.44, "PBEsol": 0.47, "RPBE": 0.39}, "resistance": {"r²SCAN": {"specific_resistance_fOhm_m2": 0.854, "conductance_per_fOhm_m2": 0.5261, "perfect_crystal's_ballistic_conductance_per_fOhm_m2": {"lower grain": 0.964, "upper grain": 0.947}, "percent_of_channels_reflected": {"lower grain": 45.4, "upper grain": 44.4}, "percent_that_must_reflect_for_want_of_a_channel_at_the_same_wavevector_of_this_cell": {"lower grain": 6.0, "upper grain": 5.0}, "change_in_the_resistance_on_every_other_k_point_percent": -2.2}, "PBEsol": {"specific_resistance_fOhm_m2": 0.78, "conductance_per_fOhm_m2": 0.5585, "perfect_crystal's_ballistic_conductance_per_fOhm_m2": {"lower grain": 0.998, "upper grain": 0.982}, "percent_of_channels_reflected": {"lower grain": 44.0, "upper grain": 43.1}, "percent_that_must_reflect_for_want_of_a_channel_at_the_same_wavevector_of_this_cell": {"lower grain": 6.0, "upper grain": 4.0}, "change_in_the_resistance_on_every_other_k_point_percent": -1.3}, "LAK": {"specific_resistance_fOhm_m2": 0.888, "conductance_per_fOhm_m2": 0.5112, "perfect_crystal's_ballistic_conductance_per_fOhm_m2": {"lower grain": 0.945, "upper grain": 0.928}, "percent_of_channels_reflected": {"lower grain": 45.9, "upper grain": 44.9}, "percent_that_must_reflect_for_want_of_a_channel_at_the_same_wavevector_of_this_cell": {"lower grain": 6.0, "upper grain": 5.0}, "change_in_the_resistance_on_every_other_k_point_percent": -1.5}}, "its_range_across_methods_as_percent_of_their_mean": 12.9, "resistivity_that_one_such_boundary_across_a_line_every_10_nm_would_add_uOhm_cm": {"r²SCAN": 8.54, "PBEsol": 7.8, "LAK": 8.88}, "resistance_over_that_of_a_wall_that_scatters_every_electron_at_random": {"r²SCAN": 0.82, "PBEsol": 0.77, "LAK": 0.83}, "copper_by_the_same_methods": {"of": "the mean of six asymmetric high-angle grain boundaries", "specific_resistance_fOhm_m2": {"r²SCAN": 0.185, "PBEsol": 0.184, "LAK": 0.19}, "this_one's_over_that": {"r²SCAN": 4.6, "PBEsol": 4.2, "LAK": 4.7}}, "another_form_of_this_boundary": {"about": "In r²SCAN, the highest form on which one of the searches ended, as the relaxation's mesh ranked them.", "energy_J_m2": 0.48, "specific_resistance_fOhm_m2": 0.833}, "the_boundary": {"about": "In r²SCAN, against the perfect crystal with as many atoms. An atom is disturbed if its dozen or so nearest neighbours lie, as a root mean square, over 0.24 Å from their places on either side, where one of the wrong element counts as missing.", "repeat's_area_A2": 147.3, "excess_volume_A3_per_A2": 0.04, "disturbed_atoms_per_nm2": 46.9, "thickness_of_their_layer_A": 10.3, "change_in_pairs_within_2.96_A_per_nm2": {"Al–Al": 16.0, "Al–Cu": -2.7, "Cu–Cu": 2.4}, "shortest_distances_A": {"Al–Al": {"here": 2.57, "in_the_bulk": 2.7}, "Al–Cu": {"here": 2.33, "in_the_bulk": 2.56}, "Cu–Cu": {"here": 2.36, "in_the_bulk": 2.4}}, "roomiest_hole's_distance_to_its_atoms_A": {"here": 2.24, "in_the_bulk": 1.85}}, "structure": {"repeat_in_the_plane_A": [[9.7691, 0.0, 0.0], [-2.8022, 15.0747, 0.0]], "lower_crystal": {"fills_the_heights_below_A": -0.0, "vectors_A": [[-9.7691, 0.0, 0.0], [2.8022, -15.0747, 0.0], [3.1201, 3.7393, 0.5875]], "atoms_A": [["Cu", 3.403, 2.836, -0.15], ["Cu", 2.838, 4.643, 1.325], ["Al", 0.351, 2.64, -3.087], ["Al", 4.632, 5.073, -0.438], ["Al", 3.449, 3.295, -2.661], ["Al", 1.533, 4.418, -0.864]]}, "atoms_between_A": [["Cu", 3.542, 12.27, 0.099], ["Al", 7.736, 8.81, 0.116], ["Al", -2.018, 11.917, 0.259], ["Al", 2.319, 6.897, 0.285], ["Al", 2.31, 10.037, 0.391], ["Cu", 6.521, 6.566, 0.47], ["Al", 1.098, 12.585, 0.707], ["Cu", 9.487, 0.895, 0.76], ["Al", 5.412, 10.688, 0.811], ["Al", 3.943, 0.551, 0.923], ["Cu", -0.163, 10.334, 0.959], ["Al", 5.444, 13.754, 0.985], ["Cu", 2.858, 4.61, 1.374], ["Al", 7.044, 1.23, 1.386], ["Al", -1.216, 14.417, 1.437], ["Al", 7.066, 4.277, 1.536], ["Cu", 3.006, 14.085, 1.606], ["Al", 1.629, 2.368, 1.659], ["Cu", 5.936, 8.401, 1.886], ["Al", 0.385, 4.922, 1.932], ["Al", 0.372, 8.042, 2.008], ["Al", 4.717, 3.032, 2.098], ["Al", 4.739, 6.135, 2.227], ["Cu", 8.951, 2.7, 2.262], ["Al", 3.468, 8.678, 2.405], ["Cu", -0.706, 12.156, 2.436], ["Al", 3.506, 11.834, 2.606], ["Al", 7.827, 6.792, 2.626], ["Al", 7.81, 9.934, 2.724], ["Cu", 2.256, 6.428, 2.785], ["Al", 6.622, 12.487, 3.063], ["Al", 1.15, 10.566, 3.095], ["Cu", 5.244, 0.781, 3.151], ["Cu", 5.351, 10.251, 3.296], ["Al", 9.489, 0.473, 3.319], ["Al", 1.233, 13.59, 3.375], ["Cu", 8.374, 4.522, 3.716], ["Al", 2.791, 1.134, 3.762], ["Al", 4.329, 14.322, 3.824], ["Al", 2.791, 4.156, 3.9], ["Cu", -1.236, 13.98, 3.937], ["Al", 7.173, 2.263, 4.042], ["Cu", 1.649, 8.277, 4.15], ["Al", 5.903, 4.804, 4.263], ["Al", 5.888, 7.953, 4.347], ["Al", 0.463, 2.926, 4.517], ["Al", 0.47, 6.013, 4.58], ["Cu", 4.683, 2.601, 4.636], ["Al", -0.814, 8.576, 4.734], ["Cu", 4.799, 12.098, 4.782], ["Al", 3.415, 9.96, 4.852], ["Al", -0.765, 11.689, 4.944], ["Al", 3.537, 6.661, 4.947], ["Cu", 7.759, 6.376, 5.14], ["Al", 6.695, 10.458, 5.454], ["Cu", 1.03, 10.148, 5.553], ["Al", 2.388, 12.408, 5.565], ["Cu", 1.048, 0.697, 5.589], ["Al", 5.37, 0.445, 5.645], ["Al", 6.727, 13.546, 5.684], ["Al", 0.057, 14.092, 6.024], ["Cu", 4.111, 4.441, 6.082], ["Al", 8.315, 4.053, 6.179], ["Al", 8.338, 1.045, 6.193], ["Al", 2.946, 2.252, 6.485], ["Cu", 4.336, 13.906, 6.485], ["Al", 1.654, 7.853, 6.591], ["Cu", 7.118, 8.21, 6.593], ["Al", 1.651, 4.712, 6.663], ["Al", 4.589, 8.605, 6.723], ["Al", 5.931, 5.964, 6.785], ["Al", 5.996, 2.897, 6.845], ["Al", 4.939, 11.611, 7.179], ["Cu", 0.429, 2.527, 7.192], ["Al", -0.751, 9.733, 7.24], ["Al", -0.74, 6.495, 7.278], ["Cu", 0.605, 11.848, 7.298], ["Cu", 2.713, 10.125, 7.385], ["Cu", 1.951, 14.119, 7.489], ["Cu", 3.505, 6.376, 7.491], ["Al", -1.863, 12.266, 7.729], ["Al", 1.564, 0.394, 8.041], ["Cu", 6.643, 10.098, 8.053], ["Cu", 6.635, 0.742, 8.128], ["Al", 4.187, 4.079, 8.626], ["Cu", 5.553, 7.795, 8.684], ["Cu", 0.462, 8.092, 8.701], ["Al", 2.777, 12.119, 8.702], ["Al", -0.682, 4.056, 8.784], ["Al", 4.184, 1.163, 8.857], ["Al", 5.085, 13.773, 8.959], ["Al", 8.967, 1.191, 9.085], ["Al", 1.685, 5.793, 9.17], ["Al", 0.255, 13.487, 9.214], ["Al", 2.857, 8.227, 9.222], ["Al", 6.668, 5.694, 9.318], ["Al", 7.841, 8.36, 9.385], ["Al", 1.822, 2.783, 9.401], ["Al", 4.588, 10.111, 9.415], ["Al", 0.756, 10.374, 9.461], ["Al", 6.534, 2.839, 9.58], ["Cu", -2.21, 13.908, 9.661], ["Cu", 2.662, 14.22, 9.82], ["Cu", -0.675, 6.263, 9.841], ["Cu", 4.193, 6.243, 9.894], ["Al", 6.534, 11.773, 10.158], ["Cu", 2.971, 4.477, 10.898], ["Cu", 1.584, 12.195, 10.937], ["Cu", 7.906, 4.508, 11.007], ["Al", 1.843, 0.491, 11.045], ["Al", 6.85, 0.517, 11.193], ["Al", 0.551, 8.002, 11.199], ["Al", 5.452, 7.951, 11.223], ["Al", 4.232, 2.298, 11.362], ["Al", 4.038, 12.62, 11.382], ["Al", 9.101, 2.34, 11.462], ["Al", 2.822, 9.955, 11.503], ["Al", -0.929, 12.549, 11.535], ["Al", 7.764, 9.877, 11.575], ["Al", 0.555, 4.941, 11.611], ["Al", 5.382, 4.925, 11.658], ["Al", 6.387, 14.422, 11.83], ["Cu", 5.29, 10.443, 11.905], ["Al", 2.889, 6.879, 11.914], ["Al", 1.382, 14.5, 11.921], ["Al", 7.807, 6.872, 11.949], ["Cu", 0.399, 10.398, 12.035], ["Cu", 1.777, 2.784, 12.036], ["Cu", 6.647, 2.818, 12.115], ["Cu", 4.126, 8.675, 13.253], ["Cu", 0.611, 1.11, 13.272], ["Cu", 5.489, 1.104, 13.295], ["Cu", -0.721, 8.64, 13.304], ["Al", 6.488, 12.1, 13.391], ["Al", 1.645, 12.105, 13.472], ["Al", 3.019, 4.531, 13.477], ["Al", 7.933, 4.519, 13.544], ["Al", 3.963, 13.996, 13.75], ["Al", -0.929, 14.032, 13.76], ["Al", 5.39, 6.515, 13.831], ["Al", 0.511, 6.478, 13.834], ["Al", 3.049, 1.532, 13.879], ["Al", 6.545, 9.08, 13.885], ["Al", 1.689, 9.078, 13.909], ["Al", 7.934, 1.52, 13.92], ["Al", 4.018, 11.007, 14.16], ["Al", -0.907, 10.994, 14.194], ["Al", 0.523, 3.44, 14.234], ["Al", 5.386, 3.453, 14.244], ["Cu", 6.4, 14.448, 14.406], ["Cu", 2.945, 6.906, 14.44], ["Cu", 1.517, 14.454, 14.444], ["Cu", 7.838, 6.909, 14.464], ["Cu", 5.23, 12.72, 15.563], ["Cu", 0.337, 12.722, 15.571], ["Cu", 1.768, 5.166, 15.618], ["Cu", 6.646, 5.181, 15.623], ["Al", 4.159, 8.669, 15.804], ["Al", 0.678, 1.113, 15.821], ["Al", 5.577, 1.098, 15.836], ["Al", -0.695, 8.644, 15.837], ["Al", 6.488, 10.577, 16.106], ["Al", 1.613, 10.58, 16.134], ["Al", 3.02, 3.022, 16.152], ["Al", 7.913, 3.032, 16.177], ["Al", -2.103, 13.154, 16.201], ["Al", 2.79, 13.164, 16.226], ["Al", 4.197, 5.606, 16.244], ["Al", -0.678, 5.608, 16.272], ["Al", 6.505, 7.541, 16.542], ["Al", 3.035, 0.013, 16.543], ["Al", 7.935, -0.002, 16.557], ["Al", 1.651, 7.516, 16.575], ["Cu", -0.836, 11.004, 16.756], ["Cu", 4.042, 11.019, 16.761], ["Cu", 5.473, 3.463, 16.808], ["Cu", 0.58, 3.466, 16.815]], "upper_crystal": {"fills_the_heights_above_A": 17.362, "vectors_A": [[-4.8846, 0.0, 0.0], [1.4011, -7.5374, 0.0], [2.5432, -3.4498, 2.3464]], "atoms_A": [["Cu", 10.344, 3.463, 16.775], ["Cu", 9.179, 1.735, 17.95], ["Al", 7.911, 4.554, 13.472], ["Al", 9.07, 4.094, 18.907], ["Al", 9.075, 5.619, 16.238], ["Al", 7.905, 3.029, 16.14]]}}, "run_times": ["r²SCAN relaxation of the bulk, in our DFT code (6 atoms): 52 s on 16 vCPUs (AMD EPYC).", "r²SCAN relaxation of the two strained crystals, in our DFT code (6 atoms): 31 s on one H100.", "search for the boundary's low forms, on the learned potentials NEP89, PET-MAD-XS and PET-MAD, 5 runs: 7,592 to 7,640 s each on 32 vCPUs (AMD EPYC, Intel Xeon).", "anneals by molecular dynamics, and relaxations with a learned potential, and not DFT, 3 runs (312 to 330 atoms): 619 to 980 s each on one shared H100.", "r²SCAN relaxation of a form of the boundary, in our DFT code, 16 runs (312 to 336 atoms): 410 to 1,320 s each on 32 vCPUs (AMD EPYC, Intel Xeon).", "r²SCAN single points of the grains' perfect crystals, in our DFT code (6 atoms): 27 s on 16 vCPUs (AMD EPYC).", "r²SCAN single point of the bicrystal, in our DFT code, 2 runs (330 to 336 atoms): 113 to 127 s each on one H100.", "r²SCAN single points of the grains' perfect crystals, in our DFT code (6 atoms): 19 s on one H100.", "PBEsol relaxation of the bulk, in our DFT code (6 atoms): 36 s on 16 vCPUs (AMD EPYC).", "PBEsol single point of the bicrystal, in our DFT code (330 atoms): 66 s on one H100.", "PBEsol single points of the grains' perfect crystals, in our DFT code (6 atoms): 13 s on one H100.", "RPBE relaxation of the bulk, in our DFT code (6 atoms): 35 s on 16 vCPUs (AMD EPYC).", "RPBE single point of the bicrystal, in our DFT code (330 atoms): 72 s on one H100.", "RPBE single points of the grains' perfect crystals, in our DFT code (6 atoms): 19 s on one H100.", "r²SCAN transmission in our DFT code, 2 runs (475 to 478 atoms): 207 to 254 s each on one H100.", "PBEsol transmission in our DFT code (475 atoms): 165 s on one H100.", "LAK transmission in our DFT code (475 atoms): 596 s on one H100."]}